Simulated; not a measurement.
{"formula": "SrCaLa2S4", "space_group": "P2/m", "property": "orbital make-up of the electronic states", "method": {"name": "r²SCAN+rVV10, with Löwdin's projections of the states", "program": "our DFT code", "known_error": "In our tests on 61 crystals, our DFT code and VASP agreed within 0.05 eV on a centre and 1 point on a share nine times in ten, but another choice of orbitals often changes a share by 10 to 60% of itself, and typically moves a centre by 0.1 eV, or by 0.3 for an early metal's d and 0.7 for a metal's p."}, "notes": ["Our DFT code projects the states on free atoms' orbitals, made orthogonal by Löwdin's method, and our own script averages over energy, so counts and shares are approximate.", "A shell's centre is the mean energy of the middle 80% of its filled states, over all its element's atoms, and its marks are the means around their 10% and 90% points. Its count includes its share of the bonds, so a formally empty shell has one too.", "Energies are from the Fermi level, and states are counted down to −12 eV, or −17 for La 5d and S 3p. A shell may have gaps between its marks, so its centre is a mean and needn't be a level. Weight in a distant band can pull a mark far out, and the centre too.", "Densities of states are of both spins, and are converged to about 5%, except beside narrow peaks and in dips. Those at the Fermi level are averaged over about 0.1 eV, so beside a steep edge they take in its tail.", "The rest of the states lies in shells that aren't named, such as most elements' outer s, or in no orbital, as between the atoms. Most metals' empty p shells aren't projected on, so their neighbours' counts and shares take in part of that weight.", "The empty d shells of Sr and Ca are projected on for the shares, and not for the counts.", "The d shells of Sr, Ca and La are wide enough to take in part of the neighbours' states, so their weight in the filled states and at the Fermi level can be too high.", "The f shell of La is empty in the free atom, so its count is mixed in from other states, and its weight in the filled states and at the Fermi level depends much on the projection."], "structure": {"cell": {"a": 7.134, "b": 4.114, "c": 7.228, "beta": 109.2}, "sites": [["Sr", "1a", 0, 0, 0], ["Ca", "1e", 0.5, 0.5, 0], ["La", "1f", 0, 0.5, 0.5], ["La", "1g", 0.5, 0, 0.5], ["S", "2m", 0.2589, 0, 0.7571], ["S", "2n", 0.2556, 0.5, 0.2479]], "relaxed_in": "r²SCAN+rVV10", "starting_structure": "a calculated one from the Alexandria database"}, "values": {"filled_shells": {"La 5d": {"electrons_per_atom": 2.1, "centre_eV": null, "lower_mark_eV": null, "upper_mark_eV": -0.2}, "La 4f": {"electrons_per_atom": 0.2, "centre_eV": -3.1, "lower_mark_eV": -4.9, "upper_mark_eV": -0.1}, "S 3p": {"electrons_per_atom": 4.9, "centre_eV": -4.44, "lower_mark_eV": -5.4, "upper_mark_eV": -3.8}}, "states_at_the_fermi_level_per_eV_per_atom": 0.41, "mean_states_per_eV_per_atom_in_ranges_from_the_fermi_level": {"−1.5 to 0 eV": 0.17, "−0.3 to 0 eV": 0.38, "0 to 0.3 eV": 0.39, "0 to 1.5 eV": 0.91}, "shares_at_the_fermi_level_percent": {"La 5d": 61, "Sr 4d": 10, "La 4f": 9, "S 3p": 8, "Ca 3d": 7, "the rest": 5}, "states_at_the_fermi_level_per_eV_per_atom_of_its_element": {"Sr 4d": 0.31, "Ca 3d": 0.24, "La 5d": 1.0, "La 4f": 0.15, "S 3p": 0.064}}, "ground_state": {"method": "r²SCAN+rVV10", "program": "our DFT code", "energy_above_hull_meV_per_atom": 63, "magnetic_order": "none"}, "notes_on_the_results": {"notes": ["Part of La 5d lies far down, among the s bands, which pull its lower mark down to −10.6 eV, and can pull its centre too, which comes out at −3.72 eV, so neither is given as a value.", "Within 1.5 eV of the Fermi level the density of states, per eV and atom and averaged over about 0.1 eV, is highest (3.71) at the upper end of that range. Unaveraged, it is under 0.002, as in a gap or a very light band, from about −3.31 to −1.21 eV."]}, "run_times": {"this_property": ["Our DFT code, r²SCAN+rVV10 single point with density of states, 2 runs (8 atoms, 270 k-points, 1,600-point k-mesh for the density of states): 29 to 34 s each on 16 vCPUs (AMD EPYC).", "Of these, the runs added for the analysis of the shells (methods run: r²SCAN+rVV10) used 7.7 vCPU-minutes.", "Of these, the runs added for the analysis of the Fermi level (methods run: r²SCAN+rVV10) used 9.1 vCPU-minutes.", "A calculation may also rest on runs that weren't added for it."]}}